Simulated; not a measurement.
{"step": "Pt(CH2)(CH3)* → Pt(CH3)* + CH2*", "face": "Pt(111)", "about": "Part of a network of reactions for the thermal atomic layer deposition of Pt on itself. The slab was cut from the crystal at rev-vdW-DF2's lattice (a = 3.954 Å), and is 6.8 Å thick, with its lowest 50% of atoms held. In rev-vdW-DF2's tests of this slab with Cl, CO and an adatom, a finer k-mesh than the energies' moved an energy of adsorption by up to 0.02 eV (1.5%), a wider cell (where the site was the same) by 0.03 eV (1.7%), and more held layers by 0.04 eV (2.7%), where the percentages are of those energies' mean size.", "method": "Plane-wave PAW DFT in our DFT code. rev-vdW-DF2 made the structures and vibrations, from starts that learned potentials proposed, and r²SCAN+rVV10, optB88-vdW and RPBE are single points on those structures. optB88-vdW is close kin to rev-vdW-DF2, so their agreement shows little, and RPBE has no dispersion, so it binds large fragments too weakly. A star marks what is adsorbed. Each fragment is alone in its cell on a clean face, where a film that grows is crowded and rough. Energies are electronic, with no zero-point energy unless they say so. The slab is Pt76, with its lowest 38 atoms held, in a cell of 1.29 nm² by 25 Å, with a dipole correction. Its k-mesh is 2×2 shifted for structures and 3×3 shifted for energies, which are extrapolated from a Gaussian smearing of 0.2 eV. Each energy had a search for lower electronic states. rev-vdW-DF2's also tested for a magnet, and the other methods have spin only where it found one. Wavenumbers are with the slab held still, so by the reduced mass the stretch of a bond to one of its atoms is too low, by up to about half where that atom is much the lighter. Reactants and products are each at their lowest found, and apart, from runs that aren't among those timed here. Atoms count as bonded within 1.22 times the sum of their covalent radii plus 0.1 Å, and hollows of different stacking aren't told apart.", "search": "The learned potential PET-MAD began 18 scans and 40 guesses with the bonds half made, and refined the lowest, which it also tried at 24 other places. Another learned potential climbed from 32 copies of the lowest tops. DFT tried 4 of the lowest paths, and a lower one may exist. Moves between sites and conformers are taken to be faster than the step. One calculator jumped between all these structures, which is the likely cause of any warning on its trajectory's energy.", "known_errors": ["Against 15 barriers of small molecules on Ru, Rh, Ir and NiAl, derived from measurements (three are those of functionals that match molecular beams, one of them RPBE), the mean absolute error was 0.41 eV (46% of the mean size) in rev-vdW-DF2, 0.50 (55%) in r²SCAN+rVV10, 0.35 (39%) in optB88-vdW and 0.16 (18%) in RPBE. On average rev-vdW-DF2 put the 7 from the gas 0.56 eV (77%) too low, the 5 splittings on the surface 0.29 eV (31%) too low and the 3 recombinations 0.28 eV (22%) too high. In rev-vdW-DF2, 29 differences between them of over 0.2 eV (0.87 on average) were 58% off, and 86% had the right sign. So rev-vdW-DF2 missed our pass mark (0.2 eV and 25%, with differences under 50% off and 85% right in sign). RPBE met it. Trends between faces are barely tested. No measured case had a halogen, a precursor or a large ligand, or was on Mo or a silicide.", "In all 26 whole reactions that were checked against tabulated enthalpies (of metal halides, carbonyls and RuO₄), all four methods put the way from the gaseous precursor to the film too far uphill, by a mean 1.6 to 1.9 eV a molecule (47% to 57% of the mean size). Their spread doesn't show this error, and how it's shared among the steps is unknown.", "A random 162 steps were searched again on PET-MAD alone, about three times as hard and from another seed. In rev-vdW-DF2 its top was over 0.1 eV lower (about 14% of a typical barrier) in 24, and that much higher in 11. Only 10 of the lower ones were converged saddles that lead to the products, and those were at most 0.5 eV lower.", "As a test of the program alone, VASP made r²SCAN+rVV10 single points on the same structures for 1099 steps of smaller fragments without spin. Its barriers differed from our DFT code's by a mean 0.004 eV (0.6% of their mean size), and by at most 0.03."], "outcome": "The top is a saddle that was converged on DFT's forces, with a negative curvature along its mode. DFT relaxations from its two sides gave the structures before and after it. Those could stop at 0.05 eV/Å, so either may be a shelf and no true minimum.", "top_above_the_reactants_eV": {"rev-vdW-DF2": 0.75, "r²SCAN+rVV10": 0.76, "optB88-vdW": 0.77, "RPBE": 0.86, "range": "0.11 eV, 14% of their mean size (0.02 eV without RPBE)"}, "reaction_energy_eV": {"rev-vdW-DF2": 0.39, "r²SCAN+rVV10": 0.35, "optB88-vdW": 0.41, "RPBE": 0.43, "range": "0.08 eV, 20% of their mean size (0.06 eV without RPBE)", "signs": "agree"}, "rates": {"about": "By transition-state theory, at kT/h over the highest in free energy of the top and the two sides, with no tunnelling, diffusion or count of equivalent paths. Where two fragments meet, a constant is per site, and is to be multiplied by both coverages. The adsorbate's atoms vibrate harmonically on a rigid slab, with imaginary modes and those under 50 cm⁻¹ raised to that, which understates the entropy of what is loosely bound.", "°C": [200, 300, 400], "forward": {"rev-vdW-DF2_zero_point_change_to_the_top_eV": -0.05, "rev-vdW-DF2_prefactor_over_the_top_at_300_°C_per_s": "3.7e+12", "log10_rate_constant_per_s": {"rev-vdW-DF2": [5.1, 6.5, 7.4], "r²SCAN+rVV10": [5.0, 6.3, 7.3], "optB88-vdW": [4.9, 6.2, 7.2], "RPBE": [4.0, 5.5, 6.6], "range": [1.1, 1.0, 0.8], "range_without_RPBE": [0.2, 0.3, 0.2]}}, "backward": {"rev-vdW-DF2_zero_point_change_to_the_top_eV": -0.03, "rev-vdW-DF2_prefactor_over_the_top_at_300_°C_per_s": "3.3e+12", "log10_rate_constant_per_s": {"rev-vdW-DF2": [9.0, 9.6, 10.1], "r²SCAN+rVV10": [8.4, 9.2, 9.7], "optB88-vdW": [8.9, 9.6, 10.0], "RPBE": [8.3, 9.0, 9.6], "range": [0.7, 0.6, 0.5], "range_without_RPBE": [0.6, 0.4, 0.4]}}}, "in_rev-vdW-DF2": {"apart": {"Pt(CH2)(CH3)*": "Pt to 3 Pt; C to 1 Pt", "Pt(CH3)*": "Pt to 3 Pt", "CH2*": "C to 2 Pt"}, "along_the_path": {"before": {"eV_against_the_top_on_the_structures_mesh": -0.74, "parting_Pt1–C2_Å": 1.96, "bonded": "Pt to 3 Pt; C to 1 Pt"}, "top": {"eV_against_the_top_on_the_structures_mesh": 0.0, "parting_Pt1–C2_Å": 2.56, "bonded": "Pt to 3 Pt; C to 2 Pt"}, "after": {"eV_against_the_top_on_the_structures_mesh": -0.02, "parting_Pt1–C2_Å": 2.9, "bonded": "Pt to 3 Pt; C to 2 Pt"}}, "at_the_top": {"bonds_to_the_slab_Å": {"Pt1–Pt(s)": [2.54, 2.59, 2.75], "C2–Pt(s)": [2.06, 2.08]}, "own_bonds_Å": {"C2–H3": 1.12, "C2–H4": 1.1, "Pt1–C5": 2.02, "C5–H6": 1.1, "C5–H7": 1.1, "C5–H8": 1.1}, "bader_charge_e": -0.02, "bader_charges_e": {"Pt1": 0.13, "C2": -0.21, "H3": 0.06, "H4": 0.07, "C5": -0.13, "H6": 0.03, "H7": 0.02, "H8": 0.02}, "work_function_eV": {"clean": 5.95, "with_it": 5.38}, "d_band_centre_of_the_bonded_atoms_when_clean_eV": -2.18, "largest_move_of_a_slab_atom_Å": 0.16, "wavenumbers_cm-1": "35i 59 75 88 96 127 132 333 506 537 647 672 699 718 856 1159 1292 1351 1385 2742 2896 2982 2987 3010", "structure_Å": "Pt1 0.00 0.00 2.01; C2 -0.06 2.54 1.68; H3 0.74 2.09 2.33; H4 -0.73 3.15 2.28; C5 0.72 -1.23 3.45; H6 1.04 -2.20 3.05; H7 -0.13 -1.38 4.15; H8 1.56 -0.74 3.96; Pt(s) 1.53 0.47 -0.02; Pt(s) -0.91 -1.28 0.01; Pt(s) -1.14 1.65 0.14; Pt(s) 1.07 3.32 0.14"}}, "run_times": ["a search for a fragment's poses with the learned potential PET-MAD (84 atoms): 677 s on 16 vCPUs (Intel Xeon).", "a search for a step's saddles with the learned potential PET-MAD (84 atoms): 1,106 s on 16 vCPUs (AMD EPYC).", "rev-vdW-DF2 search for a saddle and its ends in our DFT code, with the learned potential PET-MAD choosing the steps, 2 runs (84 atoms): 2,719 to 4,646 s each on 16 vCPUs (Intel Xeon).", "rev-vdW-DF2 relaxation of a slab in our DFT code (76 atoms): 85 s on 16 vCPUs (Intel Xeon).", "rev-vdW-DF2 single point on a slab in our DFT code, with a search for lower electronic states, 3 runs (76 to 84 atoms): 26 to 1,614 s each on 16 vCPUs (AMD EPYC, Intel Xeon).", "r²SCAN+rVV10 single point on a slab in our DFT code, with a search for lower electronic states, 2 runs (76 to 84 atoms): 201 to 492 s each on 16 vCPUs (AMD EPYC, Intel Xeon).", "optB88-vdW single point on a slab in our DFT code, with a search for lower electronic states, 2 runs (76 to 84 atoms): 106 to 158 s each on 16 vCPUs (AMD EPYC, Intel Xeon).", "RPBE single point on a slab in our DFT code, with a search for lower electronic states, 2 runs (76 to 84 atoms): 77 to 88 s each on 16 vCPUs (AMD EPYC, Intel Xeon).", "searches for saddles and their ends with a learned potential, and not DFT (84 atoms): 19 s on one shared H100.", "rev-vdW-DF2 force constants of an adsorbate by finite differences in our DFT code, 2 runs (84 atoms): 762 to 1,493 s each on 16 vCPUs (AMD EPYC, Intel Xeon)."]}